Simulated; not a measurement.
{"property": "hyperfine couplings of a paramagnetic defect, as ESR and ENDOR would see them", "host": "zinc-blende GaP", "formula": "GaP", "defect": "Co on a site of Ga", "symbol": "Co_Ga", "charge": -1, "spin_S": "3/2", "method": "Every coupling is calculated by DFT, and not measured, in the plane-wave PAW program VASP 6.6.1 (a patched build), with the tensors as in Szász, Hornos, Marsman and Gali (Phys. Rev. B 88, 075202). Each is under its method's name: the screened hybrid HSE06; DD-PBE0, an unscreened hybrid with a share of 1/ε∞ = 0.107 of exact exchange (with ε∞ from r²SCAN in our DFT code); the meta-GGA r²SCAN; or the GGA PBEsol. With less exact exchange a trapped carrier tends to spread further. The cell has 216 sites, on r²SCAN's lattice from our DFT code, with one mean-value k-point, a cutoff of 400 eV and the PAW files Co_pv, Ga_GW and P_GW. The starting structure and the spin came from an earlier search over sites, shapes and spins, in r²SCAN and HSE06 in our DFT code. HSE06 relaxed it at that spin, aiming at forces under 0.05 eV/Å. Each method was then made self-consistent at that one structure and spin, from HSE06's orbitals. To show the one k-point's error, which is probably smaller in the hybrids, PBEsol was also run on a 2×2×2 Monkhorst–Pack mesh. The contact term includes VASP's perturbative term for the core's polarisation at Co, which VASP finds with a GGA's potential in every method. It leaves out the frozen core's polarisation at Ga and P. No quadrupole coupling is given for Ga, as the field gradient there depends too much on the PAW file or on spin–orbit coupling. No zero-field splitting is given, since this method can't give one for spins on heavier atoms or on separate anions. The calculation is scalar-relativistic, with no spin–orbit coupling, and so has no g shift and no orbital term. It has no vibrations either. Nuclear spins, moments and abundances are from EasySpin's table, after Stone (IAEA INDC(NDS)-0658 and 0650).", "lab_check": "For transition-metal guests' own nuclei, the method missed its check against 28 measured couplings: HSE06's median error in a coupling's size was 39%, with 8 within 30%. DD-PBE0's was 39%, r²SCAN's 51% and PBEsol's 48%. Even the 16 d³ and d⁵ ions of V to Fe, which have little orbital moment, were all too small in size in HSE06, by 30 to 57%. The 5 d⁷ and d⁸ ions of Co, Ni and Cu, whose orbital term is left out, were all too large, by 15 to 216%. For nuclei other than transition-metal guests' own, the method passed its check against 73 measured couplings of 45 centres: HSE06's median error in a coupling's size was 7%, with 65 within 30%. DD-PBE0's was 7%, r²SCAN's 10% and PBEsol's 19%. HSE06's median error in 16 measured quadrupole couplings' sizes was 8%, and 58 of 71 centres had the point group of their source's model. Signs weren't checked, and many of the measured values were read from abstracts or from others' tables. Another 8 measured centres have no finished calculation.", "known_error": "In tests in HSE06 on a few centres, the largest coupling of the atom with the most spin changed by up to 7% in a cell twice as large (5 centres, in SiC, AlN, Si₃N₄ and HfO₂), by up to 3% with a higher cutoff and finer grids (9 centres), and by under 1% when relaxed further (10). In the first two of those tests, weaker couplings changed by up to 11% and 6%. All of those were at the Γ point. For five more centres in smaller cells of InGaZnO₄, In₂O₃ and ZnO, three of them at a mean-value point, the higher cutoff and finer grids changed none by over 4%. In narrower gaps the spin reaches further, and the errors are larger: for Se⁺ in Si, in PBEsol, 512 sites on a mesh changed the nearest Si's coupling by about 20%, and a weaker one by over a factor of two. Each PAW file was tested on a few small radicals or free ions, against all-electron X2C in PySCF in the same functional, with the coupling's operator by our own code. Each isotope below has VASP's error in a for the worst test with s-like spin, and for the worst with pure p or d spin, whose a comes from polarisation alone, where there was such a test. Those errors are percentages of the all-electron HSE06 value, and a positive one lies on the side away from zero. With p or d spin, much of r²SCAN's and PBEsol's difference from HSE06 in a is this error in the core's treatment, so b and the atoms' spins compare the functionals more fairly. The field gradients weren't tested in that way. Quadrupole couplings of B, Zn, Ga, Ge and In may be somewhat off. Searching 47 defects again, with three times the random moves, found a state that was over 0.1 eV lower at 5 of their 154 stable charges (3%), all in oxides.", "definitions": "Couplings are for H = S·A·I, with the state's whole spin S, and include the sign of the isotope's magnetic moment. The isotropic part a is the contact term. The axial part b is half of the dipolar principal value of largest size, so an axial tensor has a + 2b along its axis and a − b across it. At g = 2, 28.0 MHz splits a line by 1 mT. Vzz is the electric field gradient's principal value of largest size, and η is |Vxx − Vyy|/|Vzz|. In the methods other than HSE06, b and Vzz are from the principal values whose axes lie nearest to HSE06's. An atom's spin is the net spin, in electrons, of all the space that is nearer to it than to any other atom, so a vacancy's is shared among its neighbours. The parts by angular momentum are those within its PAW sphere, which misses much of a diffuse orbital and can take in some of a neighbour's. Places are in Å from the defect's middle. They and the axes are in the Cartesian frame of the primitive cell below. A small v is a vacancy.", "notes": ["Spin lies in the d shell of Co. Except in high-spin d⁵ and octahedral d³, the missing orbital term can change its couplings by up to a factor of three, or even their sign."], "structure_in_HSE06": {"in_words": "One Co lies on a 4-fold site of Ga, with 4 P at 2.33 Å.", "atoms_as_element_x_y_z_spin": ["Co 0.00 0.00 0.00 2.54", "P -1.35 -1.34 1.34 0.05", "P 1.34 -1.34 -1.35 0.05", "P 1.34 1.35 1.34 0.05", "P -1.34 1.34 -1.34 0.05"]}, "spin_on_all_atoms_by_element": {"HSE06": {"Co": 2.54, "Ga": 0.13, "P": 0.32}, "DD-PBE0": {"Co": 2.33, "Ga": 0.17, "P": 0.5}, "r²SCAN": {"Co": 2.33, "Ga": 0.16, "P": 0.51}, "PBEsol": {"Co": 2.06, "Ga": 0.23, "P": 0.7}, "PBEsol on the mesh": {"Co": 2.06, "Ga": 0.23, "P": 0.7}}, "isotopes": {"⁵⁹Co": {"I": "7/2", "γ/2π_MHz/T": 10.077, "Q_barn": 0.42, "natural_abundance_percent": 100.0, "tests_on_radicals": {"with pure d spin": {"all_electron_a_in_HSE06_MHz": -307, "VASP's_error_percent": {"HSE06": 6, "r²SCAN": 34, "PBEsol": 7}}}}, "³¹P": {"I": "1/2", "γ/2π_MHz/T": 17.251, "natural_abundance_percent": 100.0, "tests_on_radicals": {"with s-like spin": {"all_electron_a_in_HSE06_MHz": 1159, "VASP's_error_percent": {"HSE06": 2, "r²SCAN": -4, "PBEsol": 3}}, "with pure p spin": {"all_electron_a_in_HSE06_MHz": 131, "VASP's_error_percent": {"HSE06": 14, "r²SCAN": -21, "PBEsol": 31}}, "VASP's_error_in_b_in_HSE06_percent": -1}}, "⁶⁹Ga": {"I": "3/2", "γ/2π_MHz/T": 10.248, "Q_barn": 0.171, "natural_abundance_percent": 60.108, "tests_on_radicals": {"with s-like spin": {"all_electron_a_in_HSE06_MHz": 1783, "VASP's_error_percent": {"HSE06": 1, "r²SCAN": -4, "PBEsol": 1}}, "with pure p spin": {"all_electron_a_in_HSE06_MHz": -310, "VASP's_error_percent": {"HSE06": 6, "r²SCAN": 39, "PBEsol": 2}}, "VASP's_error_in_b_in_HSE06_percent": 3}}}, "about_the_shells": "No symmetry was imposed on the runs. The approximate point group has those of the crystal's operations that keep the nearby atoms within 0.07 Å (0.2 Å in a flexible network, if its bonds match), and the main spins and their couplings within 15%, in HSE06 or on a mesh if one was run. Spins and tensors are averaged over it, since the supercell and its k-point often have less symmetry than the defect. Where they split like nuclei by more than that, the group found is too low. A shell is the nuclei of one element that lie about as far from the defect's middle and whose principal values match within about 5% of the largest, by symmetry or by chance. Its values are their mean, and its place, neighbours and axis are those of one of them. Only the defect's own atoms, those with the most spin and the most strongly coupled are given, and none that lies nearly as close to the defect's image in the next cell. The values are for one frozen structure, whose spin can be gathered on fewer atoms than ESR finds. A real centre that hops or tunnels between like distortions shows their average, and one on another of the host's sites may differ.", "approximate_point_group": "Td", "shells": [{"nucleus": "⁵⁹Co", "count": 1, "role": "the defect's own and the one with the most spin in HSE06", "place_Å": "0.00 0.00 0.00", "neighbours": "4 P at 2.33 Å", "spin_on_each_atom": {"HSE06": 2.545, "DD-PBE0": 2.33, "r²SCAN": 2.33, "PBEsol": 2.064, "PBEsol on the mesh": 2.065}, "spin_in_its_sphere_in_HSE06": {"s": 0.014, "p": 0.073, "d": 2.349}, "isotropic_a_MHz": {"HSE06": -86.3, "DD-PBE0": -75.7, "r²SCAN": -63.9, "PBEsol": -57.7, "PBEsol on the mesh": -57.7}, "core's_part_of_a_in_HSE06_MHz": -204, "axial_b_MHz": {"HSE06": 0.0, "DD-PBE0": 0.0, "r²SCAN": 0.0, "PBEsol": 0.0, "PBEsol on the mesh": 0.0}, "principal_values_in_HSE06_MHz": [-86.3, -86.3, -86.3], "quadrupole_coupling_eQVzz/h_MHz": {"HSE06": 0.0, "DD-PBE0": 0.0, "r²SCAN": 0.0, "PBEsol": 0.0, "PBEsol on the mesh": 0.0}}, {"nucleus": "³¹P", "count": 4, "place_Å": "-1.35 -1.34 1.34", "from_the_nearest_atom_with_the_most_spin_Å": 2.33, "neighbours": "1 Co at 2.33 Å and 3 Ga at 2.34 Å", "spin_on_each_atom": {"HSE06": 0.053, "DD-PBE0": 0.083, "r²SCAN": 0.085, "PBEsol": 0.112, "PBEsol on the mesh": 0.112}, "spin_in_its_sphere_in_HSE06": {"s": 0.005, "p": 0.015, "d": 0.003}, "isotropic_a_MHz": {"HSE06": 37.3, "DD-PBE0": 42.0, "r²SCAN": 46.1, "PBEsol": 44.1, "PBEsol on the mesh": 44.2}, "axial_b_MHz": {"HSE06": 3.87, "DD-PBE0": 6.46, "r²SCAN": 6.58, "PBEsol": 8.89, "PBEsol on the mesh": 8.89}, "principal_values_in_HSE06_MHz": [45.0, 33.4, 33.4], "axis_of_b_in_HSE06": "-0.58 -0.58 0.58"}, {"nucleus": "⁶⁹Ga", "count": 12, "place_Å": "2.71 -2.71 -0.03", "from_the_nearest_atom_with_the_most_spin_Å": 3.83, "neighbours": "4 P at 2.34 to 2.37 Å", "spin_on_each_atom": {"HSE06": 0.009, "DD-PBE0": 0.011, "r²SCAN": 0.01, "PBEsol": 0.015, "PBEsol on the mesh": 0.015}, "spin_in_its_sphere_in_HSE06": {"s": 0.002, "p": 0.003, "d": 0.003}, "isotropic_a_MHz": {"HSE06": 8.98, "DD-PBE0": 10.2, "r²SCAN": 8.72, "PBEsol": 10.8, "PBEsol on the mesh": 10.8}, "axial_b_MHz": {"HSE06": 0.66, "DD-PBE0": 0.84, "r²SCAN": 0.82, "PBEsol": 1.04, "PBEsol on the mesh": 1.04}, "principal_values_in_HSE06_MHz": [10.3, 8.43, 8.21], "axis_of_b_in_HSE06": "0.52 -0.52 0.67"}, {"nucleus": "³¹P", "count": 12, "place_Å": "4.09 -1.36 -4.09", "from_the_nearest_atom_with_the_most_spin_Å": 5.94, "neighbours": "4 Ga at 2.36 to 2.37 Å", "spin_on_each_atom": {"HSE06": 0.008, "DD-PBE0": 0.011, "r²SCAN": 0.011, "PBEsol": 0.015, "PBEsol on the mesh": 0.015}, "spin_in_its_sphere_in_HSE06": {"s": 0.001, "p": 0.004}, "isotropic_a_MHz": {"HSE06": 6.85, "DD-PBE0": 8.48, "r²SCAN": 9.45, "PBEsol": 10.9, "PBEsol on the mesh": 11.0}, "axial_b_MHz": {"HSE06": 0.98, "DD-PBE0": 1.36, "r²SCAN": 1.39, "PBEsol": 1.86, "PBEsol on the mesh": 1.86}, "principal_values_in_HSE06_MHz": [8.81, 5.93, 5.81], "axis_of_b_in_HSE06": "-0.63 0.45 0.63"}, {"nucleus": "⁶⁹Ga", "count": 12, "place_Å": "5.45 -5.45 0.00", "from_the_nearest_atom_with_the_most_spin_Å": 7.71, "neighbours": "4 P at 2.36 Å", "spin_on_each_atom": {"HSE06": 0.002, "DD-PBE0": 0.002, "r²SCAN": 0.002, "PBEsol": 0.003, "PBEsol on the mesh": 0.003}, "spin_in_its_sphere_in_HSE06": {"p": 0.001}, "isotropic_a_MHz": {"HSE06": 2.12, "DD-PBE0": 2.76, "r²SCAN": 2.75, "PBEsol": 3.65, "PBEsol on the mesh": 3.66}, "axial_b_MHz": {"HSE06": 0.14, "DD-PBE0": 0.19, "r²SCAN": 0.2, "PBEsol": 0.26, "PBEsol on the mesh": 0.26}, "principal_values_in_HSE06_MHz": [2.4, 1.98, 1.97], "axis_of_b_in_HSE06": "0.52 -0.52 0.67"}, {"nucleus": "³¹P", "count": 12, "place_Å": "6.81 -1.36 -6.82", "from_the_nearest_atom_with_the_most_spin_Å": 9.73, "neighbours": "4 Ga at 2.36 Å", "spin_on_each_atom": {"HSE06": 0.001, "DD-PBE0": 0.002, "r²SCAN": 0.002, "PBEsol": 0.003, "PBEsol on the mesh": 0.003}, "isotropic_a_MHz": {"HSE06": 1.21, "DD-PBE0": 1.65, "r²SCAN": 1.9, "PBEsol": 2.45, "PBEsol on the mesh": 2.42}, "axial_b_MHz": {"HSE06": 0.15, "DD-PBE0": 0.22, "r²SCAN": 0.23, "PBEsol": 0.34, "PBEsol on the mesh": 0.34}, "principal_values_in_HSE06_MHz": [1.51, 1.09, 1.04], "axis_of_b_in_HSE06": "-0.68 0.29 0.68"}, {"nucleus": "⁶⁹Ga", "count": 12, "place_Å": "2.72 -5.45 -2.73", "from_the_nearest_atom_with_the_most_spin_Å": 6.67, "neighbours": "4 P at 2.36 Å", "spin_on_each_atom": {"HSE06": 0.0, "DD-PBE0": 0.0, "r²SCAN": 0.0, "PBEsol": 0.0, "PBEsol on the mesh": 0.0}, "isotropic_a_MHz": {"HSE06": -0.61, "DD-PBE0": -0.79, "r²SCAN": -0.95, "PBEsol": -1.11, "PBEsol on the mesh": -1.11}, "axial_b_MHz": {"HSE06": 0.07, "DD-PBE0": 0.07, "r²SCAN": 0.08, "PBEsol": 0.07, "PBEsol on the mesh": 0.07}, "principal_values_in_HSE06_MHz": [-0.7, -0.65, -0.48], "axis_of_b_in_HSE06": "-0.40 0.83 0.40"}, {"nucleus": "⁶⁹Ga", "count": 6, "place_Å": "0.00 0.00 5.44", "from_the_nearest_atom_with_the_most_spin_Å": 5.44, "neighbours": "4 P at 2.36 to 2.37 Å", "spin_on_each_atom": {"HSE06": 0.0, "DD-PBE0": 0.0, "r²SCAN": 0.0, "PBEsol": 0.0, "PBEsol on the mesh": 0.0}, "isotropic_a_MHz": {"HSE06": 0.44, "DD-PBE0": 0.55, "r²SCAN": 0.54, "PBEsol": 0.72, "PBEsol on the mesh": 0.72}, "axial_b_MHz": {"HSE06": 0.12, "DD-PBE0": 0.12, "r²SCAN": 0.12, "PBEsol": 0.11, "PBEsol on the mesh": 0.11}, "principal_values_in_HSE06_MHz": [0.69, 0.32, 0.31], "axis_of_b_in_HSE06": "0.00 0.00 1.00"}], "agreement_between_methods": {"about": "Each is against HSE06. The overlap is 1 − Σ|s − s′|/Σ(|s| + |s′|) over all atoms, and is 1 where their spins are the same. The counts and the mean are over the shells above that have a principal value of 5 MHz or more in HSE06, and the mean is of the changes' sizes, in the principal value whose axis lies nearest to that of HSE06's largest.", "DD-PBE0": {"overlap_of_the_atoms'_spins": 0.93, "shells_with_the_same_sign_of_a": "4 of 4", "same_strongest_shell": true, "mean_change_in_the_largest_principal_value_percent": 19}, "r²SCAN": {"overlap_of_the_atoms'_spins": 0.93, "shells_with_the_same_sign_of_a": "4 of 4", "same_strongest_shell": true, "mean_change_in_the_largest_principal_value_percent": 24}, "PBEsol": {"overlap_of_the_atoms'_spins": 0.84, "shells_with_the_same_sign_of_a": "4 of 4", "same_strongest_shell": false, "mean_change_in_the_largest_principal_value_percent": 40}}, "host_crystal": {"space_group": "F-43m", "primitive_cell_Å": ["2.7260 -2.7260 0.0000", "-2.7260 0.0000 -2.7260", "2.7260 2.7260 0.0000"], "supercell_matrix": [[-3, -6, -3], [-3, 0, 3], [-3, 0, -3]], "nearest_image_Å": 16.4}, "run_times": ["a rough start in PBEsol or PBEsol+U, an HSE06 relaxation, and the couplings in HSE06 and then in the three other methods, and in PBEsol on a mesh, in VASP (216 atoms): 14,956 s on 32 vCPUs (AMD EPYC)."]}